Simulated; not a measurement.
{"formula": "Zr2As2TeSe", "space_group": "Imm2", "property": "band gap", "method": {"name": "HSE06, without phonons or spin–orbit coupling, but for the values that name the coupling", "program": "dft", "known_error": "In our tests HSE06 closed several narrow gaps, of up to 0.3 eV, and an optical one of 0.75 eV. A zero can also be false where the real crystal has a lower symmetry."}, "notes": ["The calculation keeps the crystal's symmetry, so it could miss a gap that needs orbitals or charges to order, or atoms to pair."], "caution": "The crystal's structure or ground state is in some doubt; see the notes after the results.", "structure": {"cell": {"a": 3.702, "b": 5.348, "c": 13.264}, "sites": [["Zr", "2a", 0, 0, 0], ["Zr", "2a", 0, 0, 0.2498], ["As", "4d", 0, 0.2394, 0.6234], ["Te", "2b", 0, 0.5, 0.3314], ["Se", "2b", 0, 0.5, 0.9101]], "relaxed_in": "r²SCAN", "starting_structure": "a calculated one from the Open Quantum Materials Database"}, "values": {"band_gap_eV": 0.0, "band_gap_with_spin_orbit_eV": 0.0}, "ground_state": {"method": "r²SCAN", "program": "dft", "energy_above_hull_meV_per_atom": 38, "band_gap_eV": 0.0, "band_gap_with_spin_orbit_eV": 0.0, "magnetic_order": "none"}, "notes_on_the_results": {"notes": ["The bands touch, cross or nearly do, so any gap is under 0.05 eV.", "The band edges aren't followed once the gap has closed, so how far the bands overlap or have crossed is unknown.", "When HSE06 is made self-consistent with spin–orbit coupling, any gap is still under 0.05 eV.", "The remaining notes are on the crystal's structure and ground state.", "The ground state's bands, in r²SCAN, touch or overlap only slightly, and that functional can close a real gap."]}, "run_times": {"this_property": ["HSE06 single point with band energies (6 atoms, 135 k-points, bands at 6 k-points): 27 s on 16 vCPUs (AMD EPYC).", "HSE06+SOC single point with band energies (6 atoms, 135 k-points, bands at 3 k-points): 3.2 min on 16 vCPUs (AMD EPYC).", "Together these used 58 vCPU-minutes."]}}